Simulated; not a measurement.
{"formula": "MnNi9Ge2", "space_group": "P4/mmm", "property": "magnetic ground state among collinear orders", "method": {"name": "r²SCAN", "program": "dft", "known_error": "On metals of V to Ni other than oxides and halides in our tests, it told rightly whether a magnet has a net moment or is an antiferromagnet in 82 of 96, made strong magnets' net moments 14% too large on average, and gave moments to 13 of 22 that have no magnetic order. Its competing phases and elements may have used any of our builds. Put on one zero, their energies agreed within 0.13 meV per atom in nine of ten, but about one magnetic run in fifty ended in another state."}, "notes": ["The moments are spins alone, and a site's is that within a sphere whose radius is about 0.4 of its atom's shortest bond.", "A label such as Ni1 counts that element's sites, in the structure's order.", "Moments that are too large can reverse the polarisation's sign, as they do in iron.", "In our tests r²SCAN made most magnetic metals' net moments too large, a few by over half. A weak moment can be several times too large, and even a large one may not be real."], "caution": "Some of these results are doubtful; see the notes after them.", "structure": {"cell": {"a": 3.543, "c": 10.612}, "sites": [["Mn", "1a", 0, 0, 0], ["Ni", "1c", 0.5, 0.5, 0], ["Ni", "2e", 0, 0.5, 0.5], ["Ni", "2h", 0.5, 0.5, 0.3353], ["Ni", "4i", 0, 0.5, 0.1676], ["Ge", "2g", 0, 0, 0.3317]], "relaxed_in": "r²SCAN", "starting_structure": "a calculated one from the Alexandria database"}, "values": {"magnetic_order": "ferromagnetic", "kind_of_order_is_decided_in_this_method": false, "net_moment_μB_per_formula_unit": 6.94, "magnetisation_T": 0.61, "site_moments_μB": {"Mn": 3.59, "Ni1": 0.71, "Ni2": 0.22, "Ni3": 0.3, "Ni4": 0.51}, "spin_polarisation_at_fermi_level_percent": -48, "list_of_orders": [{"order": "parallel spins", "energy_meV_per_magnetic_atom": 0}, {"order": "spins opposed in none of the Mn–Mn pairs at 3.54 Å and half at 10.61 Å", "energy_meV_per_magnetic_atom": 3.4}, {"order": "spins opposed in none of the Mn–Mn pairs at 3.54 Å and all at 10.61 Å", "energy_meV_per_magnetic_atom": 7.4}, {"order": "spins opposed in half of the Mn–Mn pairs at 3.54 Å and all at 10.61 Å", "energy_meV_per_magnetic_atom": 55}, {"order": "spins opposed in all of the Mn–Mn pairs at 3.54 Å and all at 10.61 Å", "energy_meV_per_magnetic_atom": 58}]}, "ground_state": {"method": "r²SCAN", "program": "dft", "energy_above_hull_meV_per_atom": 14}, "notes_on_the_results": {"notes": ["By their coarse meshes of k-points, the list's energies can be several meV off.", "The polarisation is averaged over about 0.1 eV, and is negative since it favours the minority spin.", "The magnetic order is undecided, since the lowest states are too close to rank with confidence. One of them has opposed spins and no net moment, and the values are for another.", "This is the lowest state found from nine collinear starts. The list's distances and energies, per magnetic atom, are from rougher runs with fewer k-points, on the structure relaxed from parallel spins. With the two compared states relaxed and with the full k-points, the best other state of short period (spins opposed in none of the pairs at 3.54 Å and all at 10.61 Å) lies 7.4 meV per magnetic atom higher. An order that turns over less often, as with two layers up and two down, or unevenly, as with one spin in four, lies closer to parallel spins, at +3.4 meV per magnetic atom with the full k-points, but isn't counted as the best other state. The list leaves out further states, from +58 up. The atoms that count as magnetic here are all of the Mn and 5/9 of the Ni."]}}